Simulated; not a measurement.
{"formula": "SmCuIn", "space_group": "P-62m", "property": "Bader charges", "method": {"name": "r²SCAN, with Bader's analysis of the density", "program": "our DFT code", "known_error": "In our tests on ten compounds of lanthanides with 4f in the core, our DFT code's charge on the lanthanide was 0.03 to 0.08 e higher than VASP's, and no other element's differed by more."}, "notes": ["Sites are numbered by element in the order of the structure's list, and are given only where an element's atoms differ by 0.05 e or more.", "A Bader charge is not an oxidation state: in a salt it's usually smaller, and in an alloy it also counts how the atoms share the space.", "Our own script averages the atoms' charges, and gives any maximum of the density on a bond between two like atoms of a non-metal or metalloid to those atoms.", "Electrons between the atoms, as in an electride, count as an atom's unless the density has a maximum there.", "The remaining notes are on the crystal's structure and ground state.", "Sm is calculated as trivalent, with its 4f electrons held in the core, so their moment and levels are left out. Its PAW file is pslibrary's, regenerated with an added f projector that was set by agreement with VASP."], "values": {"mean_charges_e": {"Sm": 1.41, "Cu": -0.94, "In": -0.47}, "charges_of_unlike_sites_e": {"Cu1": -0.71, "Cu2": -1.05}, "mean_basin_volumes_Å3": {"Sm": 20.0, "Cu": 20.2, "In": 25.0}}, "structure": {"cell": {"a": 7.475, "c": 4.044}, "sites": [["Sm", "3f", 0.4136, 0, 0], ["Cu", "1a", 0, 0, 0], ["Cu", "2d", "1/3", "2/3", 0.5], ["In", "3g", 0.7512, 0, 0.5]], "relaxed_in": "r²SCAN", "starting_structure": "a calculated one from the Materials Project"}, "ground_state": {"method": "r²SCAN", "program": "our DFT code", "energy_above_hull_meV_per_atom": 0, "magnetic_order_without_4f_moments": "none"}, "run_times": {"this_property": ["Our DFT code, r²SCAN single point with Bader charges (9 atoms, 588 k-points): 52 s on 4 vCPUs (AMD EPYC)."]}}